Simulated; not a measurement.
{"formula": "CoNiZnAl", "space_group": "P4mm", "property": "orbital make-up of the electronic states", "method": {"name": "r²SCAN, with Löwdin's projections of the states", "program": "our DFT code", "known_error": "In our tests on 61 crystals, our DFT code and VASP agreed within 0.05 eV on a centre and 1 point on a share nine times in ten, but another choice of orbitals often changes a share by 10 to 60% of itself, and typically moves a centre by 0.1 eV, or by 0.3 for an early metal's d and 0.7 for a metal's p."}, "notes": ["Our DFT code projects the states on free atoms' orbitals, made orthogonal by Löwdin's method, and our own script averages over energy, so counts and shares are approximate.", "A shell's centre is the mean energy of the middle 80% of its filled states, over all its element's atoms, and its marks are the means around their 10% and 90% points. Its count includes its share of the bonds, so a formally empty shell has one too.", "In our tests against measurement (in arXiv:1505.05245 and arXiv:2007.11150), r²SCAN put the d states of Zn and Cd 1.6 to 3.2 eV too high.", "Energies are from the Fermi level, and states are counted down to −12 eV, or −17 for Zn 3d and Al 3p. A shell may have gaps between its marks, so its centre is a mean and needn't be a level. Weight in a distant band can pull a mark far out, and the centre too.", "Densities of states are of both spins, and are converged to about 5%, except beside narrow peaks and in dips. Those at the Fermi level are averaged over about 0.1 eV, so beside a steep edge they take in its tail.", "The rest of the states lies in shells that aren't named, such as most elements' outer s, or in no orbital, as between the atoms. Most metals' empty p shells aren't projected on, so their neighbours' counts and shares take in part of that weight.", "The remaining notes are on the crystal's structure and ground state.", "r²SCAN puts the magnetic metals Cr, Fe and Co too low in energy beside many of their compounds, so one that has been made can seem unstable, most of all where that element is among its competing phases.", "r²SCAN can give a metal moments that are too large, or that the real one lacks, and can choose the wrong order."], "values": {"filled_shells": {"Co 3d": {"electrons_per_atom": 8.1, "centre_eV": -1.9, "lower_mark_eV": -3.9, "upper_mark_eV": -0.8}, "Ni 3d": {"electrons_per_atom": 9.0, "centre_eV": -2.12, "lower_mark_eV": -3.8, "upper_mark_eV": -1.1}, "Zn 3d": {"electrons_per_atom": 10.0, "centre_eV": -7.39, "lower_mark_eV": -7.8, "upper_mark_eV": -6.6}, "Al 3p": {"electrons_per_atom": 2.6, "centre_eV": -4.38, "lower_mark_eV": -8.3, "upper_mark_eV": -1.3}}, "states_at_the_fermi_level_per_eV_per_atom": 0.3, "mean_states_per_eV_per_atom_in_ranges_from_the_fermi_level": {"−1.5 to 0 eV": 1.01, "−0.3 to 0 eV": 0.31, "0 to 0.3 eV": 0.3, "0 to 1.5 eV": 0.41}, "shares_at_the_fermi_level_percent": {"Ni 3d": 36, "Co 3d": 27, "Al 3p": 13, "Zn 3d": 1, "the rest": 22}, "states_at_the_fermi_level_per_eV_per_atom_of_its_element": {"Co 3d": 0.32, "Ni 3d": 0.44, "Zn 3d": 0.012, "Al 3p": 0.16}}, "structure": {"cell": {"a": 2.846, "c": 5.735}, "sites": [["Co", "1a", 0, 0, 0], ["Ni", "1a", 0, 0, 0.4915], ["Zn", "1b", 0.5, 0.5, 0.7471], ["Al", "1b", 0.5, 0.5, 0.2422]], "relaxed_in": "r²SCAN", "starting_structure": "a calculated one from the Alexandria database"}, "ground_state": {"method": "r²SCAN", "program": "our DFT code", "energy_above_hull_meV_per_atom": 35, "magnetic_order": "antiferromagnetic"}, "notes_on_the_results": {"notes": ["Within 1.5 eV of the Fermi level the density of states, per eV and atom and averaged over about 0.1 eV, is highest (1.92) at −1.00 eV. Within 1.5 eV of the Fermi level it is lowest (0.30) at the Fermi level."]}, "run_times": {"this_property": ["Our DFT code, r²SCAN single point with density of states (8 atoms, 486 k-points, 3,072-point k-mesh for the density of states, spin-polarised): 29 s on 16 vCPUs (AMD EPYC)."]}}